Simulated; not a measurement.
{"material": "amorphous Zn₆₅Zr₂₈Ga₇ oxide", "nominal_atomic_percent": {"Ga": 3.02, "O": 56.8, "Zn": 28.08, "Zr": 12.1}, "how_its_cells_were_made": "The learned potential PET-MAD-S 1.6 cooled 6 melts of about 102 atoms (starting temperature 3300 to 3800 K) at 73 to 83 K/ps, with its pressure corrected to DFT's, to 45% of their starting temperature, and then to 300 K in a few ps. VASP, in r²SCAN+rVV10 without spin, then relaxed each glass's atoms and volume at 0 K. Springs kept the hot anions from pairing. So fast a quench leaves more disorder than a real glass has, and the composition may really crystallise or unmix.", "cell": "Number 5 of 6. One cell's values scatter about the glass's.", "atoms_in_the_cell": {"Ga": 4, "O": 59, "Zn": 29, "Zr": 12}, "structure": {"method": "A learned potential's quench, last relaxed in r²SCAN+rVV10 by our DFT code.", "cubic_cell_side_angstrom": 10.817, "positions_angstrom": {"Ga": [[10.61, 10.1, 0.28], [6.03, 6.95, 4.93], [5.74, 4.46, 7.95], [9.14, 8.54, 5.56]], "O": [[1.25, 2.17, 8.91], [5.39, 5.96, 8.9], [4.02, 10.6, 4.92], [10.42, 7.14, 6.2], [3.72, 3.55, 9.83], [1.8, 0.33, 3.64], [0.73, 1.77, 5.77], [4.95, 8.83, 8.94], [5.95, 0.76, 3.3], [9.33, 6.37, 0.38], [8.03, 7.47, 8.07], [3.57, 1.5, 6.97], [7.48, 6.85, 2.31], [10.16, 9.74, 6.68], [1.22, 0.67, 0.69], [2.33, 10.28, 7.74], [9.02, 1.87, 7.5], [1.66, 4.37, 7.26], [9.22, 1.39, 4.18], [6.22, 2.79, 8.82], [7.21, 4.66, 6.86], [6.17, 4.24, 0.65], [9.91, 4.87, 8.34], [2.51, 7.84, 3.41], [10.48, 6.29, 3.03], [9.74, 3.12, 10.53], [6.08, 9.4, 0.76], [8.06, 9.44, 2.36], [0.51, 3.18, 2.67], [9.48, 4.34, 5.33], [3.22, 4.79, 2.12], [9.03, 8.99, 0.06], [5.27, 5.91, 3.59], [4.12, 0.58, 9.93], [6.94, 1.66, 0.71], [0.2, 10.26, 9.28], [0.11, 7.49, 9.03], [8.03, 10.0, 5.24], [4.54, 7.1, 6.06], [1.68, 5.38, 4.78], [3.45, 2.61, 4.18], [1.73, 9.01, 5.62], [6.04, 10.41, 7.13], [2.37, 9.05, 10.13], [8.48, 3.69, 2.27], [2.32, 7.11, 7.6], [4.31, 7.15, 0.74], [3.6, 10.05, 1.8], [4.34, 4.16, 6.83], [6.54, 1.79, 5.95], [9.52, 0.52, 1.27], [7.82, 7.07, 5.4], [4.19, 2.26, 1.62], [1.36, 5.6, 10.46], [10.1, 8.68, 3.9], [6.42, 3.53, 3.88], [5.64, 8.68, 4.21], [0.46, 8.68, 1.35], [7.45, 10.67, 9.29]], "Zn": [[1.05, 5.78, 8.43], [2.08, 3.97, 3.48], [10.7, 2.12, 1.09], [4.33, 10.63, 8.05], [10.32, 4.95, 10.52], [2.86, 3.08, 8.05], [6.99, 5.04, 2.58], [6.34, 8.43, 2.43], [1.81, 9.53, 2.46], [4.71, 3.86, 3.04], [5.44, 5.83, 10.77], [3.6, 8.51, 4.99], [9.89, 4.46, 3.32], [9.76, 0.74, 6.09], [3.76, 6.62, 2.56], [7.96, 3.41, 0.41], [3.02, 5.58, 6.28], [6.83, 8.95, 8.36], [4.69, 2.62, 5.72], [9.18, 10.46, 3.45], [2.76, 4.54, 0.31], [0.32, 1.61, 3.77], [10.29, 2.87, 8.61], [7.69, 3.4, 5.38], [4.21, 7.28, 8.04], [7.44, 2.1, 2.92], [0.41, 3.79, 5.99], [9.08, 7.52, 9.64], [1.25, 7.55, 10.7]], "Zr": [[0.81, 7.22, 4.44], [2.24, 0.35, 5.83], [7.69, 10.55, 0.53], [7.18, 1.29, 7.88], [3.87, 0.84, 2.98], [1.93, 0.49, 9.65], [8.81, 5.88, 6.95], [6.17, 10.57, 5.05], [4.21, 9.06, 0.06], [9.27, 7.67, 1.95], [5.09, 2.34, 10.68], [0.87, 8.79, 7.68]]}}, "density": {"method": "The volume that VASP's r²SCAN+rVV10 gave after the learned potential's quench.", "known_error": "It was 4% from the measured density (root mean square) in 45 oxide glasses and dense films.", "g_per_cm3": 5.53}, "thermal_conductivity": {"method": "Calculated by the harmonic theory of Allen and Feldman, in r²SCAN+rVV10 without spin, by our plane-wave PAW DFT code. That relaxed the cell's atoms again at its volume, to 0.003 eV/Å, and found its force constants by perturbation theory, at 500 eV and Γ. They were interpolated to 4×4×4 wavevectors, with the long-ranged forces of the Born charges. A mode's diffusivity sums its couplings to the others by the heat flux, and we gave that sum's delta function a Gaussian's standard deviation of 0.93 meV, which is four spacings of the lower half of the modes. The modes have Bose–Einstein statistics, and the structure is frozen at every temperature. Anharmonicity, the long free paths of sound waves, any electrons' heat and a film's interfaces are left out.", "known_error": "It usually reads low, and it failed its check on films. For about 55 bulk oxide glasses at room temperature, it gave a median 0.8 of the measured value, and 0.65 to 1.1 for eight in ten. About a quarter of those were measured as diffusivities, which we multiplied by our own heat capacities. For 19 oxide and nitride films the median was 0.8 too, but that range was 0.5 to 1.6, and it predicted the changes between one laboratory's films no better than assuming none. In–Zn and In–Ga–Zn oxides read 0.45 to 0.75, and no oxide of Hf or Zr could be checked. Other temperatures are nearly unchecked, and the cold values can be much lower still, as Si₃N₄'s was at 100 K.", "at_300_k_w_per_m_k": 0.879, "along_x_y_and_z_at_300_k_w_per_m_k": [0.905, 0.887, 0.846], "by_temperature_w_per_m_k": {"100 K": 0.487, "150 K": 0.649, "200 K": 0.757, "250 K": 0.829, "300 K": 0.879, "400 K": 0.939, "500 K": 0.972, "600 K": 0.991}}, "dielectric_response": {"method": "Perturbation theory in r²SCAN+rVV10 by our DFT code, on a shifted 2×2×2 mesh, with the ions' part from the harmonic modes at Γ. One soft mode can dominate that part in a cell.", "known_error": "These weren't themselves checked against measurements. In 356 oxide cells both constants were a median 2% above those of a method in VASP, whose static constant erred by about 25% against measured oxides. That one was 1.6 to 1.8 times too high for five of nine films with much La or Zr, and only 0.4 to 0.6 of the four highest measured constants, those of Nb₂O₅, SrTa₂O₆, LaLuO₃ and a bismuth borate.", "electronic_dielectric_constant": 4.26, "static_dielectric_constant": 17.8, "mean_born_charges_e": {"Ga": 2.97, "O": -2.29, "Zn": 2.17, "Zr": 5.03}}, "run_times": ["r²SCAN+rVV10 relaxation, perturbation theory with a field and Allen–Feldman sums in our DFT code (104 atoms): 675 s on 16 vCPUs (AMD EPYC)."]}